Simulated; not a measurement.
{"formula": "YIn(AsO4)2", "space_group": "I-4m2", "property": "elastic stiffness", "method": {"name": "r²SCAN, from the stresses under strains of about 1% with the atoms relaxed, at 0 K", "program": "dft", "known_error": "In our tests of r²SCAN on semiconductors and insulators without moments, the bulk modulus was typically 6% from the measured one (167 crystals), and the shear modulus 4%, mostly too high (57)."}, "notes": ["The constants are the independent ones, in Voigt's notation, with x along a and y in the plane of a and b.", "The first three moduli are a polycrystal's, as Hill's means of Reuss's and Voigt's bounds, and they give the sound speeds and the Debye temperature. The hydrostatic bulk modulus is a single crystal's, in the limit of zero pressure. The minimum conductivity is Cahill's estimate of what vibrations alone would carry in the same solid fully disordered, at high temperature, and isn't the crystal's.", "An elastically stable crystal can still have unstable vibrations.", "The remaining notes are on the crystal's structure and ground state.", "The gap in r²SCAN is typically 20 to 30% too narrow, by our tests."], "structure": {"cell": {"a": 6.975, "c": 6.228}, "sites": [["Y", "2a", 0, 0, 0], ["In", "2c", 0, 0.5, 0.25], ["As", "2b", 0, 0, 0.5], ["As", "2d", 0, 0.5, 0.75], ["O", "8i", 0.1842, 0, 0.6769], ["O", "8i", 0.3198, 0, 0.0698]], "relaxed_in": "r²SCAN", "starting_structure": "a calculated one, made by putting other elements into a structure from the Materials Project or the Crystallography Open Database and relaxing it with the learned potential PET-OMat"}, "values": {"bulk_modulus_GPa": 142, "shear_modulus_GPa": 59.7, "young_modulus_GPa": 157, "poisson_ratio": 0.32, "elastically_stable": true, "elastic_constants_GPa": {"C11": 237, "C12": 44.3, "C13": 106, "C33": 342, "C44": 66.6, "C66": 21.8}, "density_g_per_cm3": 5.28, "hydrostatic_bulk_modulus_GPa": 136, "bulk_modulus_bounds_GPa": [136, 148], "shear_modulus_bounds_GPa": [50.9, 68.4], "universal_anisotropy_index": 1.8, "bulk_over_shear_modulus": 2.38, "young_moduli_along_x_y_z_GPa": [204, 204, 263], "linear_compressibilities_along_x_y_z_per_TPa": [3.2, 3.2, 0.95], "longitudinal_sound_speed_km_per_s": 6.48, "transverse_sound_speed_km_per_s": 3.36, "mean_sound_speed_km_per_s": 3.76, "debye_temperature_K": 481, "minimum_lattice_thermal_conductivity_W_per_m_K": 1.4}, "ground_state": {"method": "r²SCAN", "program": "dft", "energy_above_hull_meV_per_atom": 27, "magnetic_order": "none"}, "run_times": {"this_property": ["r²SCAN relaxation in a fixed cell for the elastic constants, 2 runs (12 atoms, 5×5×5 k-mesh, 6 steps): 13 to 15 s each on 16 vCPUs (AMD EPYC).", "r²SCAN relaxation in a fixed cell for the elastic constants, 2 runs (12 atoms, 5×5×5 k-mesh, 4 steps): 25 to 26 s each on 4 vCPUs (AMD EPYC).", "Together these used 11 vCPU-minutes."]}}